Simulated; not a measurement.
{"formula": "K2CeAu2Se4", "space_group": "C2/m", "property": "band gap", "method": {"name": "HSE06, without phonons or spin–orbit coupling, but for the values that name the coupling", "program": "dft", "known_error": "In our three tests on gaps that end in an empty f level, HSE06 without spin–orbit coupling lay 0 to 1.1 eV above the measured optical gap."}, "notes": ["HSE06's band edges were sought on its k-mesh, at points where the ground state's bands lie at or near their edges, and where its own levels pointed to a narrower gap. So a place that symmetry doesn't fix is usually taken from those bands, and is only rough.", "The change that spin–orbit coupling makes to the gap is from HSE06 made self-consistent with it.", "Coordinates of k are in the reciprocal axes of the conventional cell.", "The remaining notes are on the crystal's structure and ground state.", "r²SCAN leaves the 4f electron of trivalent Ce at the Fermi level, which can make an insulator a metal. A partly filled 4f shell has several states in r²SCAN, and a calculation can end in one that is up to 0.1 eV per atom above the lowest.", "The ground state's two gaps alone don't show whether spin–orbit coupling has inverted the bands."], "caution": "The crystal's structure or ground state is in some doubt; see the notes after the results.", "values": {"band_gap_eV": 0.91, "gap_type": "indirect", "valence_top_at": "Γ", "conduction_bottom_at": "near k = (0, 0.5, 0.5)", "least_direct_gap_eV": 1.04, "least_direct_gap_at": "zone-boundary point k = (1, 0, 0)", "band_gap_with_spin_orbit_eV": 0.78, "least_direct_gap_with_spin_orbit_eV": 0.94}, "structure": {"cell": {"a": 15.108, "b": 4.184, "c": 7.909, "beta": 110.16}, "sites": [["K", "4i", 0.1334, 0, 0.5776], ["Ce", "2a", 0, 0, 0], ["Au", "4i", 0.3232, 0, 0.007], ["Se", "4i", 0.1979, 0, 0.2103], ["Se", "4i", 0.4895, 0, 0.2483]], "relaxed_in": "r²SCAN+rVV10", "starting_structure": "a calculated one from the Alexandria database"}, "ground_state": {"method": "r²SCAN+rVV10", "program": "dft", "energy_above_hull_meV_per_atom": 57, "band_gap_eV": 0.17, "band_gap_with_spin_orbit_eV": 0.07, "magnetic_order": "none"}, "notes_on_the_results": {"notes": ["The remaining notes are on the crystal's structure and ground state.", "Its Ce comes out tetravalent, with no moment, which is doubtful in a compound without N, O, F or Cl: in our tests Ce was trivalent in all 30 such compounds that had a gap and a measured structure, though most of their formulas ask for that. So the real crystal, if it exists, may have moments on Ce, and then a narrower gap or none, whatever the method's usual error."]}, "run_times": {"this_property": ["HSE06 single point with band energies, 3 runs (9 atoms, bands at 4 k-points): from 47 s (36 k-points) to 3.5 min (80 k-points) on 16 vCPUs, summing to 6.4 min.", "HSE06 single point, 3 runs (9 atoms): from 29 s (36 k-points) to 2.4 min (80 k-points) on 16 vCPUs, summing to 3.6 min.", "HSE06+SOC single point with band energies, 2 runs (9 atoms, 48 k-points): 5.7 min (bands at 1 k-point) and 7.1 min (bands at 5 k-points) on 32 vCPUs (Intel Xeon).", "Together these used 9.5 vCPU-hours."]}}